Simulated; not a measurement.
{"formula": "Rb3(O2)F2", "space_group": "Immm", "property": "band gap", "method": {"name": "HSE06, without phonons or spin–orbit coupling", "program": "dft", "known_error": "We have no test on such magnets, and in our tests on 44 magnetic insulators of 3d metals HSE06 missed the measured gap by 0.7 eV on average."}, "notes": ["The least direct gap is taken within one spin.", "HSE06's band edges were sought on its k-mesh, at points where the ground state's bands lie at or near their edges, and where its own levels pointed to a narrower gap. So a place that symmetry doesn't fix is usually taken from those bands, and is only rough.", "Coordinates of k are in the reciprocal axes of the conventional cell.", "The remaining notes are on the crystal's structure and ground state.", "r²SCAN can choose the wrong magnetic order, or give one to a crystal that really has none."], "caution": "The crystal's structure or ground state is in some doubt; see the notes after the results.", "values": {"band_gap_eV": 2.76, "gap_type": "indirect", "valence_top_at": "zone-boundary point k = (0, 0.5, 0.5)", "conduction_bottom_at": "near k = (0.3, 0.02, 1)", "least_direct_gap_eV": 2.81, "least_direct_gap_at": "near k = (0.2, 0.5, 0.5)", "sizes_of_the_largest_moments_within_atomic_spheres_μB": {"O": 0.31}}, "structure": {"cell": {"a": 4.231, "b": 5.624, "c": 12.799}, "sites": [["Rb", "2a", 0, 0, 0], ["Rb", "4i", 0, 0, 0.3037], ["O", "4j", 0.5, 0, 0.4481], ["F", "4j", 0.5, 0, 0.1628]], "relaxed_in": "r²SCAN", "starting_structure": "a calculated one from the Alexandria database"}, "ground_state": {"method": "r²SCAN", "program": "dft", "energy_above_hull_meV_per_atom": 23, "band_gap_eV": 1.02, "magnetic_order": "ferromagnetic", "kind_of_order_is_decided_in_this_method": false}, "notes_on_the_results": {"notes": ["Both edges belong to the minority spin.", "The remaining notes are on the crystal's structure and ground state.", "The magnetic order is undecided, since the lowest states are too close to rank with confidence.", "The gap depends on the order: in r²SCAN and on the same k-points, another state, with opposed spins and no net moment, has a gap that is 0.09 eV wider."]}, "run_times": {"this_property": ["HSE06 single point with band energies (7 atoms, 48 k-points, bands at 5 k-points, spin-polarised): 21 s on 16 vCPUs (Intel Xeon)."]}}